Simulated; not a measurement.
{"formula": "Ag2GeSiTe4", "space_group": "Fmm2", "property": "band gap", "method": {"name": "HSE06, without phonons or spin–orbit coupling, but for the values that name the coupling", "program": "dft", "known_error": "In our tests on 80 compounds of Cu or Ag, HSE06 missed the measured gap by 0.35 eV on average, and was usually too narrow."}, "notes": ["The change that spin–orbit coupling makes to the gap is from HSE06 made self-consistent with it.", "Coordinates of k are in the reciprocal axes of the conventional cell.", "The remaining notes are on the crystal's structure and ground state.", "The ground state's two gaps alone don't show whether spin–orbit coupling has inverted the bands."], "values": {"band_gap_eV": 0.51, "gap_type": "indirect", "valence_top_at": "Γ", "conduction_bottom_at": "zone-boundary point k = (1, 0, 0)", "least_direct_gap_eV": 0.64, "least_direct_gap_at": "zone-boundary point k = (1, 0, 0)", "band_gap_with_spin_orbit_eV": 0.42, "least_direct_gap_with_spin_orbit_eV": 0.6}, "structure": {"cell": {"a": 8.201, "b": 9.843, "c": 11.857}, "sites": [["Ag", "8b", 0.25, 0.25, 0], ["Ge", "4a", 0, 0, 0.2319], ["Si", "4a", 0, 0, 0.7604], ["Te", "8c", 0, 0.2222, 0.6589], ["Te", "8d", 0.2497, 0, 0.8922]], "relaxed_in": "r²SCAN+rVV10", "starting_structure": "a calculated one from the Alexandria database"}, "ground_state": {"method": "r²SCAN+rVV10", "program": "dft", "energy_above_hull_meV_per_atom": 72, "band_gap_eV": 0.14, "band_gap_with_spin_orbit_eV": 0.07, "magnetic_order": "none"}, "run_times": {"this_property": ["HSE06 single point with band energies, 4 runs (8 atoms): from 35 s (45 k-points, bands at 4 k-points) to 60 s (75 k-points, bands at 7 k-points) on 16 vCPUs (AMD EPYC), summing to 3.4 min.", "HSE06 single point, 2 runs (8 atoms): 48 s (45 k-points) and 66 s (75 k-points) on 16 vCPUs (AMD EPYC).", "HSE06+SOC single point with band energies, 2 runs (8 atoms, 45 k-points): 1.8 min (bands at 1 k-point) and 3.4 min (bands at 4 k-points) on 32 vCPUs (AMD EPYC).", "Together these used 4.2 vCPU-hours."]}}